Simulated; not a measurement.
{"formula": "CaAgRhF6", "space_group": "P4_2nm", "property": "phonon spectrum", "method": {"name": "harmonic phonons by finite displacements in r²SCAN", "program": "Our DFT code for the forces and phonopy 4.13 for the interpolation, with our own scripts for the force constants and sums", "known_error": "In our tests of r²SCAN, 11 of 136 crystals with a measured structure had an imaginary mode, and in 7 crystals whose lowest mode was at 20i to 73i cm⁻¹, VASP's lay within 9 cm⁻¹ of it."}, "notes": ["The force constants are from frozen waves at 6 distinct wavevectors, on a superlattice that is at least 10 Å across.", "The LO–TO splitting is from Born charges and ε∞ found by perturbation theory in our DFT code with r²SCAN.", "The optical frequencies at Γ are without the shift of the longitudinal modes.", "The zone's boundary is listed only where a wave doubles the cell.", "The dispersion's lines are in the reciprocal axes of the conventional cell, and run from Γ up to the wave that doubles the primitive cell. A point with * is interpolated, which is least sure for the lowest branches, and can make a real mode imaginary. At ζ = 0 the longitudinal modes have their shift for that direction.", "A negative frequency is an imaginary one.", "The remaining notes are on the crystal's structure and ground state.", "r²SCAN puts Cu's and Ag's filled d levels too high, so such a compound's gap is typically 1 to 2 eV too narrow, and can close."], "caution": "Some of these results are doubtful; see the notes after them.", "structure": {"cell": {"a": 5.111, "c": 10.268}, "sites": [["Ag", "2a", 0, 0, 0], ["Ca", "2a", 0, 0, 0.3274], ["Rh", "2a", 0, 0, 0.664], ["F", "4c", 0.1767, 0.1767, 0.5151], ["F", "4c", 0.1895, 0.1895, 0.805], ["F", "4c", 0.2251, 0.2251, 0.1721]], "relaxed_in": "r²SCAN", "starting_structure": "a calculated one from the Alexandria database"}, "values": {"has_imaginary_modes": true, "most_imaginary_frequency_cm-1": -26, "most_imaginary_at": "M", "highest_frequency_cm-1": 561, "optical_frequencies_at_gamma_cm-1": [-18, 25, 25, 38, 58, 58, 95, 102, 102, 114, 114, 133, 149, 163, 163, 177, 178, 193, 193, 200, 209, 212, 221, 221, 229, 236, 236, 254, 254, 275, 275, 287, 287, 289, 292, 293, 316, 358, 375, 481, 481, 483, 483, 483, 489, 489, 490, 490, 522, 528, 553], "highest_longitudinal_frequency_at_gamma_cm-1": 561, "frequencies_at_zone_boundary_cm-1": {"M": [-26, -26, 42, 42, 68, 68, 78, 78, 88, 88, 100, 100, 119, 119, 138, 138, 151, 151, 169, 169, 184, 184, 189, 189, 208, 208, 232, 232, 249, 249, 265, 265, 281, 281, 286, 286, 289, 289, 312, 312, 359, 359, 483, 483, 486, 486, 495, 495, 498, 498, 508, 508, 524, 524], "A": [4, 4, 48, 48, 71, 71, 74, 81, 82, 98, 98, 98, 100, 131, 131, 137, 151, 151, 173, 173, 176, 176, 188, 190, 202, 222, 238, 238, 244, 244, 269, 269, 277, 277, 279, 284, 295, 295, 307, 311, 360, 365, 482, 482, 487, 487, 492, 495, 495, 497, 510, 513, 523, 525], "Z": [10, 10, 24, 24, 29, 29, 59, 59, 81, 81, 91, 91, 122, 122, 125, 125, 162, 162, 178, 178, 194, 194, 211, 211, 222, 222, 235, 235, 236, 236, 257, 257, 268, 268, 288, 288, 290, 290, 311, 311, 379, 379, 481, 481, 483, 483, 489, 489, 489, 489, 523, 523, 554, 554], "X": [44, 44, 57, 57, 61, 61, 77, 77, 96, 96, 109, 109, 114, 114, 132, 132, 161, 161, 166, 166, 193, 193, 202, 202, 215, 215, 225, 225, 231, 231, 258, 258, 276, 276, 280, 280, 287, 287, 317, 317, 366, 366, 474, 474, 485, 485, 490, 490, 500, 500, 524, 524, 545, 545], "R": [45, 45, 58, 58, 66, 66, 73, 73, 91, 91, 106, 106, 125, 125, 130, 130, 158, 158, 165, 165, 189, 189, 201, 201, 220, 220, 225, 225, 230, 230, 258, 258, 269, 269, 281, 281, 298, 298, 313, 313, 366, 366, 476, 476, 486, 486, 490, 490, 494, 494, 525, 525, 546, 546]}, "dispersion_cm-1": {"(ζ, 0, 0)": {"ζ = 0": [-18, 0, 0, 0, 25, 25, 38, 58, 59, 95, 102, 104, 114, 121, 133, 149, 163, 167, 177, 178, 193, 200, 200, 209, 212, 221, 223, 229, 236, 241, 253, 256, 275, 275, 287, 289, 292, 293, 297, 316, 358, 375, 481, 482, 483, 483, 487, 489, 490, 490, 522, 528, 553, 561], "ζ = 1/4*": [24, 26, 41, 48, 49, 57, 64, 69, 73, 87, 103, 104, 112, 122, 130, 143, 162, 169, 171, 175, 193, 196, 197, 204, 211, 219, 224, 226, 241, 249, 250, 253, 265, 274, 281, 286, 291, 293, 308, 322, 363, 365, 476, 479, 484, 485, 485, 488, 491, 513, 522, 526, 538, 557], "ζ = 1/2": [44, 44, 57, 57, 61, 61, 77, 77, 96, 96, 109, 109, 114, 114, 132, 132, 161, 161, 166, 166, 193, 193, 202, 202, 215, 215, 225, 225, 231, 231, 258, 258, 276, 276, 280, 280, 287, 287, 317, 317, 366, 366, 474, 474, 485, 485, 490, 490, 500, 500, 524, 524, 545, 545]}, "(ζ, ζ, 0)": {"ζ = 0": [-18, 0, 0, 0, 25, 25, 38, 58, 59, 95, 102, 104, 114, 121, 133, 149, 163, 167, 177, 178, 193, 200, 200, 209, 212, 221, 223, 229, 236, 241, 253, 256, 275, 275, 287, 289, 292, 293, 297, 316, 358, 375, 481, 482, 483, 483, 487, 489, 490, 490, 522, 528, 553, 561], "ζ = 1/4*": [-18, 32, 33, 54, 58, 59, 69, 76, 83, 99, 105, 110, 113, 115, 128, 133, 165, 167, 170, 176, 187, 194, 195, 202, 205, 215, 223, 229, 237, 245, 254, 260, 271, 278, 281, 283, 288, 296, 306, 323, 359, 367, 476, 482, 483, 486, 488, 491, 492, 511, 520, 522, 532, 550], "ζ = 1/2": [-26, -26, 42, 42, 68, 68, 78, 78, 88, 88, 100, 100, 119, 119, 138, 138, 151, 151, 169, 169, 184, 184, 189, 189, 208, 208, 232, 232, 249, 249, 265, 265, 281, 281, 286, 286, 289, 289, 312, 312, 359, 359, 483, 483, 486, 486, 495, 495, 498, 498, 508, 508, 524, 524]}, "(0, 0, ζ)": {"ζ = 0": [-18, 0, 0, 0, 25, 25, 38, 58, 58, 95, 102, 102, 114, 114, 138, 149, 163, 163, 177, 178, 193, 193, 200, 209, 212, 221, 221, 236, 236, 251, 253, 253, 275, 275, 287, 287, 291, 293, 300, 316, 375, 382, 481, 481, 483, 483, 488, 489, 489, 490, 522, 523, 553, 556], "ζ = 1/4*": [-8, 9, 9, 26, 26, 35, 43, 59, 59, 96, 96, 97, 119, 119, 133, 134, 162, 162, 177, 178, 194, 194, 210, 212, 215, 221, 221, 236, 236, 248, 255, 255, 271, 271, 287, 289, 289, 292, 305, 315, 376, 381, 481, 481, 483, 483, 489, 489, 489, 490, 523, 523, 554, 555], "ζ = 1/2": [10, 10, 24, 24, 29, 29, 59, 59, 81, 81, 91, 91, 122, 122, 125, 125, 162, 162, 178, 178, 194, 194, 211, 211, 222, 222, 235, 235, 236, 236, 257, 257, 268, 268, 288, 288, 290, 290, 311, 311, 379, 379, 481, 481, 483, 483, 489, 489, 489, 489, 523, 523, 554, 554]}}, "density_of_states": {"bin_width_cm-1": 40, "percent_of_modes": [4, 11, 10, 6, 12, 11, 10, 10, 1, 3, 0, 2, 13, 6, 0], "percent_imaginary": 0.5}, "mean_frequency_cm-1": null, "zero_point_energy_meV_per_atom": null, "vibrational_entropy_J_per_K_mol_atoms": null, "isochoric_heat_capacity_J_per_K_mol_atoms": null}, "ground_state": {"method": "r²SCAN", "program": "our DFT code", "energy_above_hull_meV_per_atom": 38, "magnetic_order": "none"}, "notes_on_the_results": {"notes": ["There are imaginary modes at 2 of the 6 wavevectors that were calculated. The lowest calculated mode is 26i cm⁻¹ at M. It has 55% of its kinetic energy on Ag and 34% on F, and moves the atoms mostly perpendicular to c. Ag moves furthest. So the crystal would distort at 0 K, unless zero-point motion prevents it. Heat can make such a structure stable, which harmonic phonons can't show.", "The sums over the modes don't count as values, since they need every mode to be real. With every imaginary mode, which is 0.5% of all, taken as a real one of the same size, the sums over the zone give a mean frequency of 254 cm⁻¹, a zero-point energy of 47.2 meV per atom, and at 298 K an entropy of 28.2 and a heat capacity of 21.4 J/(K·mol of atoms). The lowest gap in the spectrum runs from 323 to 358 cm⁻¹."]}, "run_times": {"this_property": ["Our DFT code, r²SCAN single point (18 atoms, 128 k-points): 39 s on 4 vCPUs (AMD EPYC).", "Our DFT code, r²SCAN single point, 74 runs: from 19 s (18 atoms, 128 k-points) to 55 s (36 atoms, 64 k-points) on 16 vCPUs, summing to 40 min.", "Our DFT code, r²SCAN DFPT permittivity and Born charges with their ground state (18 atoms, 64 k-points, further k-points of its own for the field's response): 20 s on 16 vCPUs (AMD EPYC).", "phonopy, phonon spectrum and thermal properties from given force constants (18 atoms): 4 s on 4 vCPUs (AMD EPYC).", "phonopy, phonon density of states from given force constants (18 atoms): 3 s on 4 vCPUs (AMD EPYC).", "phonopy, phonon dispersion from given force constants (18 atoms): 2 s on 4 vCPUs (AMD EPYC).", "Together these used 11 vCPU-hours."]}}